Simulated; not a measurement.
{"formula": "Ba2MgB6O12", "space_group": "R-3", "property": "point defect", "of": {"defect": "K on Ba's site"}, "method": {"name": "r²SCAN supercell at one k-point, searched from several starting structures in PBEsol, corrected for its size, and set against HSE06's band edges", "program": "VASP 6.6.1, with our DFT code for the band edges and the permittivity, and pydefect 0.10.1 for the correction", "known_error": "Twenty-four acceptors' levels were 0.26 eV from measured ones on average, and mostly too deep, and localised holes were up to 0.8 eV too deep; formation energies were 0.5 eV off for Schottky and Frenkel pairs, nearly all in halides, and a like calculation of neutral oxygen vacancies was 0.8 eV off."}, "notes": ["Charges from +1 to −1 were calculated, in a supercell of 84 atoms whose images lie 9.9 Å apart. There, at one mean-value k-point, away from Γ, VASP relaxed eight defect structures with PBEsol, and then, with r²SCAN, the best at each charge that the defect held. A relaxation stops, often at its first step in the second functional, once it is predicted to gain under 4 meV more in the first or 8 meV in the second, and that gain is counted. One that runs out of steps may have up to 50 meV left. The size correction (after Kumagai and Oba) uses a static permittivity of 6.5 to 7.8 by axis.", "The remaining notes are on the crystal's structure and ground state.", "The gap in r²SCAN is typically 20 to 30% too narrow, by our tests."], "caution": "Some of these results are doubtful; see the notes after them.", "structure": {"cell": {"a": 7.079, "c": 16.611}, "sites": [["Ba", "6c", 0, 0, 0.2114], ["Mg", "3a", 0, 0, 0], ["B", "18f", 0.0563, 0.2245, 0.5885], ["O", "18f", 0.005, 0.7674, 0.0794], ["O", "18f", 0.0534, 0.2153, 0.4113]], "relaxed_in": "r²SCAN", "starting_structure": "a measured one from the Crystallography Open Database"}, "values": {"host_band_gap_eV": 7.19, "stable_charges": [0, -1], "further_charges_may_be_stable": true, "transition_levels": [{"charges": "0/-1", "above_valence_band_eV": 1.68, "below_conduction_band_eV": 5.52, "kind": "hole localised at the defect"}], "formation_energy_with_fermi_level_at_valence_band_top_eV": {"0": 1.92, "-1": 3.59}, "formation_energy_with_fermi_level_in_mid_gap_eV": 0.0, "growth_for_these_energies": {"favours_the_defect": "most", "chemical_potentials_from_elements_at_0_K_eV": {"K": -2.84, "Ba": -5.83}, "in_equilibrium_with": ["O₂ gas at 1000 K and 1 bar", "solid Mg₂B₂O₅ from the Materials Project", "solid KBaB₅O₉ from the Materials Project"]}, "unpaired_electrons": {"0": 1, "-1": 0}, "capture_of_a_carrier": {"charge_before": 0, "captures": "electron", "zero_phonon_line_eV": 5.52, "relaxation_energy_eV": 1.32, "mean_phonon_energy_meV": 112, "huang_rhys_factor": null, "classical_barrier_to_nonradiative_capture_eV": 3.34, "emission_peak_if_radiative_eV": 4.2, "emission_width_at_300_K_eV": 0.92}}, "ground_state": {"method": "r²SCAN", "program": "our DFT code", "energy_above_hull_meV_per_atom": 0, "magnetic_order": "none"}, "notes_on_the_results": {"notes": ["Aligned by the mean electrostatic potential, HSE06's valence-band top lies 0.86 eV below r²SCAN's, and its conduction-band bottom 0.26 eV above r²SCAN's, whose gap is 6.08 eV with the supercell's settings. Unless it is said below, a deep level stays put while those edges move, so its depth changes by that edge's shift.", "At the level (0/−1) the hole is localised on a single O (one with 1 B, 1 Ba, 1 K and 1 Mg neighbours). Its energy is taken from the orbital that it empties, in the distorted cell with that orbital filled, since r²SCAN would spread it out, and moves with the valence-band top from r²SCAN to HSE06. It isn't known whether the defect can turn positive, since no starting structure put a second hole into the first one's distortion.", "At a charge of −1, it has 9 O at 2.84 to 2.93 Å and 3 B at 3.29 Å, where Ba had 9 O at 2.75 to 2.89 Å and 3 B at 3.29 Å. At a charge of 0 the defect has the localised hole. 85% of its orbital is on one O. The O's bond to B, of 1.31 Å, lengthens by 0.06 Å, its bond to Mg, of 2.07 Å, lengthens by 0.16 Å, its bond to Ba, of 2.74 Å, lengthens by 0.20 Å, and its bond to K, of 2.93 Å, lengthens by 0.27 Å.", "At a charge of 0 the defect can capture an electron from the conduction-band bottom, which frees 5.52 eV. The atoms then move, by 3.2 amu^½ Å in mass-weighted distance, and give 1.32 eV to phonons, so the emission peaks at 4.20 eV. Of that relaxation, 0.37 eV is the correction for the cell's size, mostly for the ions' polarisation beyond it. The motion and its forces are only those within the cell. By the forces that set off that motion, the phonons' mean energy is 112 meV, and so the Huang–Rhys factor is 12. That makes the band 0.90 eV wide at half its height in the cold, and 0.92 eV at 300 K. The two states' parabolas cross 3.3 eV up, which is the classical barrier to capture without light. Any error in HSE06's gap passes into these energies. Stiff modes rule the phonons' mean energy, and far softer ones the atoms' motion, so that Huang–Rhys factor can't be trusted. The electron is taken from its band's edge, though by this method it first traps itself in this crystal, by 1.02 eV, which would lower the zero-phonon line by as much. In our tests in GaN, this method's emission peaks were 0.15 to 0.9 eV too low.", "By this method a hole also traps itself in the perfect crystal, by 0.90 eV, so no more than the rest of its depth binds it to the defect.", "O₂ is taken as no richer than at 1000 K and 1 bar, and all else is at 0 K. With the Fermi level less than 3.60 eV below the conduction-band bottom its energy is below zero, so it would form until it had pushed the Fermi level back.", "Only the nearest neighbours are listed, so longer bonds may be left out. HSE06 often makes so wide a gap too narrow, by a few tenths of an eV or, in the widest, by over 2 eV, so levels may lie further from one edge or both than is given, and one just inside the true gap may be missed. The edges' error also passes into the formation energies of charged states, and of those with a shallow or localised carrier."]}, "run_times": {"this_property": ["Our DFT code, r²SCAN single point (21 atoms, 50 k-points): 8 s on 4 vCPUs (AMD EPYC).", "Our DFT code, HSE06 single point with band energies (21 atoms, 3×3×3 k-mesh, bands at 2 k-points): 46 s on 16 vCPUs (AMD EPYC).", "Our DFT code, r²SCAN single point with band energies (21 atoms, 80 k-points, bands at 4 k-points): 15 s on 4 vCPUs (AMD EPYC).", "Our DFT code, r²SCAN DFPT Γ-point phonons, permittivity and Born charges with their ground state (21 atoms, 50 k-points, further k-points of its own for the field's response): 28 s on 16 vCPUs (AMD EPYC).", "pydefect, finite-size charge corrections, 15 runs: 2 to 4 s each on 4 vCPUs (AMD EPYC), summing to 41 s.", "Its runs, timed or not, include those on the perfect crystal, and any on an element, but not those behind its hull of competing phases."]}}